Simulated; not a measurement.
{"formula": "V2WIr3", "space_group": "P4/mmm", "property": "relaxed structure and formation energy", "method": {"name": "r²SCAN", "program": "dft", "known_error": "On alloys and other crystals with few anions or none in our tests, it missed measured formation enthalpies by 0.05 eV per atom and volumes by 1.5% on average. Its competing phases and elements may have used any of our builds. Put on one zero, their energies agreed within 0.13 meV per atom in nine of ten, but about one magnetic run in fifty ended in another state."}, "notes": ["A learned potential took the relaxation's first steps, and DFT finished it. No distortion of lower symmetry was looked for, except any that an order of spins or orbitals brings, so the crystal may be unstable against one.", "The values with spin–orbit coupling rest on a further run, with no atom moved. All the others leave it out.", "The hull is built from a list of measured and predicted phases of these elements, in the same method. Most of those were relaxed by a learned potential and then loosely by DFT, which in a few left the potential's cell as it was.", "In our tests the cohesive energies of 22 transition metals missed by 0.4 eV per atom on average, and a compound carries its elements' errors in proportion.", "The states at the Fermi level are averaged over about 0.1 eV.", "A label such as Ir1 counts that element's sites, in the structure's order.", "The formation energy is relative to bcc V, bcc W and fcc Ir.", "Our list of phases has no other structure of this formula, so none was compared."], "structure": {"cell": {"a": 2.748, "c": 11.179}, "sites": [["V", "2g", 0, 0, 0.3376], ["W", "1a", 0, 0, 0], ["Ir", "1d", 0.5, 0.5, 0.5], ["Ir", "2h", 0.5, 0.5, 0.1741]], "relaxed_in": "r²SCAN", "before_relaxation": {"source": "a calculated one from the Alexandria database", "space_group": "P4/mmm", "cell": {"a": 2.76, "c": 11.324}, "sites": [["V", "2g", 0, 0, 0.3376], ["W", "1a", 0, 0, 0], ["Ir", "1d", 0.5, 0.5, 0.5], ["Ir", "2h", 0.5, 0.5, 0.1731]]}}, "values": {"formation_energy_eV_per_atom": -0.463, "energy_above_hull_meV_per_atom": 41, "cohesive_energy_eV_per_atom": 6.91, "band_gap_eV": 0.0, "states_at_fermi_level_per_eV_per_atom": 0.85, "unenhanced_sommerfeld_coefficient_mJ_per_K2_per_mol_of_atoms": 2.0, "density_g_per_cm3": 16.96, "volume_Å3_per_atom": 14.07, "magnetic_order": "none", "formation_energy_with_spin_orbit_eV_per_atom": -0.458, "band_gap_with_spin_orbit_eV": 0.0, "states_at_fermi_level_with_spin_orbit_per_eV_per_atom": 0.88, "dimensions_of_bonding": 3, "is_polar": false, "nearest_neighbours_Å": {"V–Ir": 2.66, "W–W": 2.75}, "neighbours": {"V": "8 Ir (4 at 2.66 and 4 at 2.67 Å) and 4 V at 2.75 Å [cuboctahedron]", "W": "4 W at 2.75 Å and 8 Ir at 2.75 Å [cuboctahedron]", "Ir1": "8 V at 2.66 Å and 4 Ir at 2.75 Å [cuboctahedron]", "Ir2": "4 V at 2.67 Å, 4 Ir at 2.75 Å and 4 W at 2.75 Å [cuboctahedron]"}, "shortest_distances_of_other_pairs_Å": {"V–W": 3.77}, "lowest_mixture_of_other_formulas": [{"formula": "VIr", "space_group": "Cmmm", "share_of_atoms": 0.667, "formation_energy_eV_per_atom": -0.605, "structure_is_from": "the Materials Project"}, {"formula": "WIr", "space_group": "Pmma", "share_of_atoms": 0.333, "formation_energy_eV_per_atom": -0.301, "structure_is_from": "the Materials Project"}], "energy_above_that_mixture_meV_per_atom": 41}, "notes_on_the_results": {"notes": ["Weak moments appear on a coarse mesh of k-points, but not on the finest."]}, "run_times": {"relaxation_and_ground_state": ["The learned potential PET-OMat, first guess at the structure, which DFT may not use (6 atoms): 8 s on 4 vCPUs (AMD EPYC).", "r²SCAN single point, 19 runs: from 8 s (6 atoms, 392 k-points, light settings) to 40 s (12 atoms, 200 k-points, spin-polarised, light settings) on 4 vCPUs (AMD EPYC), summing to 6.7 min.", "r²SCAN single point, 2 runs (12 atoms, 648 k-points, spin-polarised): 24 to 30 s each on 16 vCPUs (AMD EPYC).", "r²SCAN relaxation, 6 runs: from 8 s (6 atoms, 1,296 k-points, 4 steps) to 13 s (12 atoms, 648 k-points, 4 steps) on 16 vCPUs (AMD EPYC), summing to 60 s.", "r²SCAN relaxation (6 atoms, 484 k-points, 4 steps): 10 s on 4 vCPUs (AMD EPYC).", "r²SCAN single point, 2 runs (12 atoms, 196 k-points, spin-polarised, light settings): 62 s to 1.8 min each on 4 vCPUs (AMD EPYC).", "r²SCAN single point with band energies (6 atoms, 512 k-points, bands at 241 k-points): 17 s on 4 vCPUs (AMD EPYC).", "r²SCAN single point with density of states (6 atoms, 363 k-points, 2,904-point k-mesh for the density of states): 15 s on 4 vCPUs (AMD EPYC).", "r²SCAN+SOC single point with density of states (6 atoms, 363 k-points, 2,904-point k-mesh for the density of states): 21 s on 16 vCPUs (Intel Xeon).", "Together these used 77 vCPU-minutes."]}}